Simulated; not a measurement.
{"formula": "Sc2MnPt3Si4", "space_group": "P-4m2", "property": "Bader charges", "method": {"name": "r²SCAN, with Bader's analysis of the density", "program": "our DFT code", "known_error": "In our tests on over 100 crystals, our DFT code's and VASP's mean charges of an element differed by 0.01 e in the median, and by about 0.3 e at most, in perchlorates, where our DFT code's match a calculation with all the electrons."}, "notes": ["Sites are numbered by element in the order of the structure's list, and are given only where an element's atoms differ by 0.05 e or more.", "A Bader charge is not an oxidation state: in a salt it's usually smaller, and in an alloy it also counts how the atoms share the space.", "Our own script averages the atoms' charges, and gives any maximum of the density on a bond between two like atoms of a non-metal or metalloid to those atoms.", "Electrons between the atoms, as in an electride, count as an atom's unless the density has a maximum there.", "The values leave out spin–orbit coupling.", "The remaining notes are on the crystal's structure and ground state.", "r²SCAN can give a metal moments that are too large, or that the real one lacks, and can choose the wrong order."], "caution": "The crystal's structure or ground state is in some doubt; see the notes after the results.", "structure": {"cell": {"a": 3.867, "c": 10.719}, "sites": [["Sc", "2g", 0, 0.5, 0.234], ["Mn", "1a", 0, 0, 0], ["Pt", "1b", 0.5, 0.5, 0], ["Pt", "2g", 0, 0.5, 0.6363], ["Si", "1c", 0.5, 0.5, 0.5], ["Si", "1d", 0, 0, 0.5], ["Si", "2g", 0, 0.5, 0.856]], "relaxed_in": "r²SCAN", "starting_structure": "a calculated one from the Alexandria database"}, "values": {"mean_charges_e": {"Sc": 1.66, "Mn": 0.57, "Pt": -2.17, "Si": 0.66}, "charges_of_unlike_sites_e": {"Pt1": -1.7, "Pt2": -2.41, "Si1": 1.23, "Si2": 1.25, "Si3": 0.08}, "mean_basin_volumes_Å3": {"Sc": 11.3, "Mn": 11.7, "Pt": 25.1, "Si": 12.7}}, "ground_state": {"method": "r²SCAN", "program": "our DFT code", "energy_above_hull_meV_per_atom": 19, "magnetic_order": "antiferromagnetic"}, "notes_on_the_results": {"notes": ["The remaining notes are on the crystal's structure and ground state.", "In its magnetic order, a distortion shifts atoms by up to 0.01 Å, which is averaged out in the structure that is given."]}, "run_times": {"this_property": ["Our DFT code, r²SCAN single point with Bader charges (20 atoms, 320 k-points, spin-polarised): 47 s on 16 vCPUs (AMD EPYC)."]}}